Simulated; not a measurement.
{"formula": "Am2ZrTiO6", "space_group": "I4/m", "property": "optical response and colour of a metal", "method": {"name": "r²SCAN+U (U = 1.4 eV on Ti)", "program": "dft", "known_error": "In our tests on 21 metals, its reflectance near 633 nm missed the measured one by 4 percentage points in the median, but by 19 to 28 in copper, TiN and AuAl₂, and in an earlier test by 38 in VN."}, "notes": ["The spectrum is that of independent particles, without local fields or spin–orbit coupling. The free electrons' damping isn't calculated, but taken as 0.1 eV. The transitions between bands are smeared by 0.1 eV, and their lifetimes, which would smooth peaks and dips, are left out.", "A reflectance is a flat surface's at normal incidence, and the colour is that of its mirror reflection in daylight. They and ε are means over polarisations. The film is free-standing and has that mean ε, and the sunlight is AM1.5G. The sphere is far smaller than the wavelength, and a value for a range is a mean over photon energy. The dip is the lowest clear local minimum from 390 to 750 nm, and its place is only rough.", "These are the figures of the magnetic order that is given, and can change much with that order. The plasma energy and colour can be far off if the moments are false. Correlation, which makes the electrons of a narrow f band heavier, is left out, so the real plasma energies are probably lower. r²SCAN+U misplaces the f levels of Am, so the transitions from or to them are unreliable.", "The remaining notes are on the crystal's structure and ground state.", "Nearly all the compounds of Am from which the hull is built are copies of like elements' compounds, so a missing competing phase is likelier than usual.", "A partly filled 5f shell has several states in r²SCAN, and a calculation can end in one that is up to 0.1 eV per atom above the lowest, with another gap and another ranking of the magnetic orders. In our tests against measurement, r²SCAN bound trivalent americium too weakly, by about 0.8 eV for each Am atom, and tetravalent by 0.4. So it can make americium divalent where it really isn't.", "The ground state's moments on americium are the spins alone, without the orbital moments that spin–orbit coupling brings. In trivalent americium, the usual kind, the orbital moment cancels the spin, so americium may really have no moment.", "r²SCAN puts the filled 5f levels of americium too high and the empty ones too low, which can close a gap, and then makes its magnetic order unreliable.", "r²SCAN+U can choose the wrong magnetic order, or give one to a crystal that really has none."], "caution": "Some of these results are doubtful; see the notes after them.", "values": {"unscreened_plasma_energy_of_free_electrons_eV": null, "polarisation_of_plasmon_and_onset": "none, as they are those of the mean ε", "lowest_plasmon_eV": null, "interband_onset_eV": null, "reflectance_percent": {"450 nm": 19, "550 nm": 20, "633 nm": 16, "650 nm": 14}, "permittivity_at_633_nm": {"ε1": 5.2, "ε2": 0.67}, "dip_in_reflectance": {"wavelength_nm": 400, "reflectance_percent": 13}, "interband_ε2": {"0.5 eV": 11, "0.75 eV": 12, "1 eV": 11, "1.25 eV": 7.4, "1.5 eV": 1.3, "2 eV": 0.75, "3 eV": 2.1, "5 eV": 3.5}, "colour_CIELAB": {"L*": 52, "a*": -9, "b*": 1, "C*": 9}, "sunlight_absorbed_by_an_opaque_piece_percent": 76, "daylight_through_a_10_nm_film_percent": 76, "width_of_hyperbolic_range_eV": 0.0, "absorption_of_a_small_sphere_in_water_um2_per_um3": {"400 to 700 nm": 8.1, "700 to 1350 nm": 11}, "mean_interband_ε2_from_800_to_2500_nm": 8.9}, "structure": {"cell": {"a": 5.618, "c": 8.156}, "sites": [["Am", "4d", 0, 0.5, 0.25], ["Zr", "2a", 0, 0, 0], ["Ti", "2b", 0, 0, 0.5], ["O", "4e", 0, 0, 0.256], ["O", "8h", 0.1992, 0.3145, 0]], "relaxed_in": "r²SCAN+U (U = 1.4 eV on Ti)", "starting_structure": "a guess, made by putting other elements into another crystal's structure, with its cell estimated from like compounds, by learned potentials and a fit to DFT's volumes"}, "ground_state": {"method": "r²SCAN+U", "program": "dft", "energy_above_hull_meV_per_atom": 27, "magnetic_order": "ferromagnetic", "kind_of_order_is_decided_in_this_method": false}, "notes_on_the_results": {"notes": ["In this method it is a semimetal, whose few free carriers depend on how the Fermi level is smeared. Their plasma energy comes out about 0.2 eV (0.2 across c and 0.1 along c), which is too rough to count as a value, and the plasmon gets none either.", "Up to 8 eV, the mean ε₂ of the transitions between bands has local peaks of 12 at 0.7 eV and 4.4 at 2.6 eV. It is already over 1 at 0.3 eV, the lowest energy that is looked at, so no onset is given. But it falls under 1 higher up. Counting only energies below 5 eV, it stays there longest from 1.55 eV, and that stretch ends at 2.07 eV.", "Between 0.5 and 5 eV, a small sphere of it in water absorbs with its most prominent peak at 1.37 eV, where its cross-section for each volume is 30 μm² per μm³ and ε is −2.4 + 2.7i for the polarisation that absorbs most. The sphere's plasmon needs ε₁ near −3.5 and a small ε₂.", "From 1.16 eV to 1.24 eV, ε₁ is negative for one polarisation and positive for another, and that is the widest of several such stretches. But to count as hyperbolic it has to be larger in size than ε₂ in both, and no such range is 0.05 eV wide. Within that stretch it comes nearest at 1.18 eV, where ε is 0.85 + 8.0i across c and −1.9 + 13i along c.", "The remaining notes are on the crystal's structure and ground state.", "The magnetic order is undecided, since the lowest states are too close to rank with confidence.", "The gap depends on the order: in r²SCAN+U and on the same k-points, another state, with opposed spins and no net moment, has a gap of 0.21 eV.", "The crystal comes out as a metal with its U, which suits insulators: a U favours moments, and an order of charges or orbitals that would open a gap can be missed.", "Spin–orbit coupling takes the ground state's density of states at the Fermi level from 0.08 to 0.22 per eV per atom."]}, "run_times": {"this_property": ["r²SCAN+U single point with independent-particle optics (10 atoms, 864 k-points, 76 empty bands, k·p interpolation between the k-points, spin-polarised): 18 min on 16 vCPUs (Intel Xeon)."]}}